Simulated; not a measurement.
{"formula": "KMnInCl4", "space_group": "P2_1/m", "property": "electric field gradients and quadrupole couplings", "method": {"name": "r²SCAN+U+rVV10 (U = 1.7 eV on Mn)", "program": "dft", "known_error": "In our tests on 74 crystals, none a known magnet or with a U, 83 quadrupole couplings lay typically 10% from the measured ones, but small ones can be far off, and in four salts with nearly degenerate d orbitals Fe's Mössbauer splittings were mostly 1.6 to 3 times too large."}, "notes": ["The gradients are for atoms at rest. Vzz is the tensor's principal value of largest size. A coupling is the size of eQVzz/h, for the isotope's tabulated quadrupole moment Q (Stone, IAEA, INDC(NDS)-0833, 2021). A site's number counts its element's sites in the structure's order.", "Spin–orbit coupling is left out, which can move the gradients at and beside In. In our tests it moved some heavy elements' by next to nothing, and Bi's in Bi₂Se₃ by over half.", "The gradients are those of the magnetic state, whose order, uneven filling of the orbitals or slight distortion can give a site a gradient or an asymmetry that the structure's symmetry forbids. Where it makes a site's atoms differ, the largest is given. An NQR line leaves out the hyperfine field of that order, which would split it.", "The remaining notes are on the crystal's structure and ground state.", "In our tests on five chlorides and bromides, the gap in r²SCAN with a U was up to 1.5 eV too narrow.", "r²SCAN+U+rVV10 can choose the wrong magnetic order, or give one to a crystal that really has none."], "caution": "Some of these results are doubtful; see the notes after them.", "values": {"sites": {"K": {"Vzz_1e21_V_per_m2": -1.16, "asymmetry": 0.56, "isotope": "39K", "quadrupole_coupling_size_MHz": 1.69, "highest_NQR_line_MHz": 0.887}, "Mn": {"Vzz_1e21_V_per_m2": 1.62, "asymmetry": 0.82, "isotope": "55Mn", "quadrupole_coupling_size_MHz": 12.9, "highest_NQR_line_MHz": 3.52}, "In": {"Vzz_1e21_V_per_m2": -1.84, "asymmetry": 0.75, "isotope": "115In", "quadrupole_coupling_size_MHz": 34.4, "highest_NQR_line_MHz": 5.47}, "Cl1": {"Vzz_1e21_V_per_m2": 8.0, "asymmetry": 0.28, "Vzz_axis": "towards a neighbouring Mn", "isotope": "35Cl", "quadrupole_coupling_size_MHz": 15.8, "highest_NQR_line_MHz": 8.0}, "Cl2": {"Vzz_1e21_V_per_m2": 7.22, "asymmetry": 0.04, "Vzz_axis": "towards a neighbouring Mn", "isotope": "35Cl", "quadrupole_coupling_size_MHz": 14.3, "highest_NQR_line_MHz": 7.13}, "Cl3": {"Vzz_1e21_V_per_m2": 3.96, "asymmetry": 0.3, "Vzz_axis": "towards a neighbouring Mn", "isotope": "35Cl", "quadrupole_coupling_size_MHz": 7.83, "highest_NQR_line_MHz": 3.97}}}, "structure": {"cell": {"a": 7.05, "b": 6.963, "c": 8.68, "beta": 109.01}, "sites": [["K", "2e", 0.2152, 0.25, 0.0486], ["Mn", "2e", 0.7794, 0.25, 0.2087], ["In", "2e", 0.2751, 0.25, 0.5642], ["Cl", "2e", 0.5745, 0.25, 0.374], ["Cl", "2e", 0.5936, 0.25, 0.9288], ["Cl", "4f", -0.0129, 0.4949, 0.7369]], "relaxed_in": "r²SCAN+U+rVV10 (U = 1.7 eV on Mn)", "starting_structure": "a calculated one from the Alexandria database"}, "ground_state": {"method": "r²SCAN+U+rVV10", "program": "dft", "energy_above_hull_meV_per_atom": 80, "magnetic_order": "antiferromagnetic"}, "notes_on_the_results": {"notes": ["By Löwdin's projections, Cl1's p orbital along the axis of Vzz holds 1.78 electrons, and the two across it 1.91 each on average; Cl2's p orbital along the axis of Vzz holds 1.79 electrons, and the two across it 1.93 each on average; Cl3's p orbital along the axis of Vzz holds 1.84 electrons, and the two across it 1.88 each on average. These counts move charge from anions to cations, so they compare only between sites with like neighbours, and to about 0.03 electron. In our tests an imbalance of under 0.2 electron followed the gradient poorly.", "Where the asymmetry is near 1, Vzz's sign and axis say little."]}, "run_times": {"this_property": ["r²SCAN+U+rVV10 single point with electric field gradients (28 atoms, 48 k-points, spin-polarised): 91 s on 16 vCPUs (Intel Xeon).", "r²SCAN+U+rVV10 single point (28 atoms, 48 k-points, spin-polarised): 2.5 min on 16 vCPUs (Intel Xeon).", "Together these used 65 vCPU-minutes."]}}